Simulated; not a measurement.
{"property": "binding energies and charge levels of a defect pair", "host": "crystalline InGaZnO₄, with Ga and Zn ordered in rows", "formula": "InGaZnO4", "space_group": "P2/m", "defect": "Si on a site of Ga next to an interstitial H", "symbol": "Si_Ga–H_i", "method": "The defects' values and the gaps are calculated by DFT, and not measured. The main ones are the hybrid HSE06's, with PBE0's and r²SCAN's beside them where those were obtained. The program is the DFT code, a plane-wave PAW code, at 420 eV, with one mean-value k-point in each supercell. In every functional the cell is held at r²SCAN's lattice, and the host's sites and the distances between them are r²SCAN's. At each charge r²SCAN relaxed many starts in the small cell (sites, bonds made or broken, spins and random moves), and the best of those in the main cell. HSE06 then relaxed the best few at the charges that might be stable, with further starts where a carrier might settle on one atom. PBE0, whose gap is wider, relaxed HSE06's lowest states again. Charged cells have Kumagai and Oba's correction (Phys. Rev. B 89, 195205), by our own code, with the static permittivity. Band edges are the perfect crystal's in the same functional, a hybrid's from a coarse mesh plus r²SCAN's change to a fine one, and they aren't shifted to the measured gap. As a check of the size, r²SCAN's lowest structures were relaxed again in the large cell. There is no spin–orbit coupling, dispersion term or vibrational energy. Each run's spin is collinear and fixed. Open shells with no net spin were tried only on dangling bonds in a covalent crystal, or where some moments had turned over by themselves. Holes on separate anions were mostly tried only with parallel spins, so their net spin is undecided.", "known_error": "Against 60 measured levels of pairs, most of them in Si and none a deep one in an oxide, this method's HSE06 missed by 0.09 eV on average and by at most 0.42, so close levels or spins may be in the wrong order, and 14 of the 60 came out metastable or at or beyond a band's edge. Against 18 measured binding energies HSE06 missed by 0.21 eV on average and by at most 0.74, nearly always binding too strongly. Other functionals' values weren't checked against measurements. Levels in wide-gap oxides and nitrides are probably less sure, since they move with the share of exact exchange. The large cell moved about 95% of r²SCAN's levels and bindings by 0.09 eV or less, though it tends to move a layered host's further. Searching 61 defects again, with three times the random moves, found a lower state in HSE06 for 5 of them, by 0.2 to 0.5 eV, and at 7 of 183 stable charges.", "definitions": "The two parts are nearest neighbours of their kinds of site, and an interstitial lies beside its partner or on an atom beside it. A binding energy is the separate parts' energy less the pair's, so it's positive where they attract. At a fixed charge the parts share it in the cheapest way that their counted states allow, which may leave a hole (h⁺) or an electron (e⁻) to the crystal. At a given Fermi level each has its own stable charge, and electrons come and go at that level. A neutral defect is the lowest of its neutral state and its charged ones with their carriers given to the crystal, at the band's edge or self-trapped. Each charge has the lowest sites, shape and spin that were found for it, so a level may join states on unlike sites. Levels are thermodynamic. Stable charges, structures and unlabelled values are HSE06's. A level at or just beyond an edge is of a localised state, and may lie inside the real gap, above all where HSE06's is too narrow. Another functional's values are for the same charges, from its own valence band, and may lie outside its own gap. They're left out where no such state was obtained in it, or its lowest isn't counted. A state isn't counted if a carrier has over 30% of its weight spread on the far half of the atoms, so shallow, hydrogen-like levels are missing, and such a donor or acceptor shows as charged across the gap. Nor is one in which the host breaks down at an extreme charge, by joining its anions with more holes than the parts bring or by further atoms leaving their sites, though most that have a milder charge's shape do count, as do most pairs with v_O at +2. Such states weren't searched in full. A state's energy is its cell's less the perfect cell's, with its electrons exchanged at the valence band's top and no reservoir for its atoms. Its nearest atoms are in Å from its middle. An atom's moment is the spin in its share of the cell, which can be a neighbour's dangling bond's. A small v is a vacancy.", "notes_with_values_in_HSE06_unless_they_name_another_method": [], "band_gap_eV": {"HSE06": 2.98, "PBE0": 3.68, "r2SCAN": 1.78}, "binding_energies": {"at_fixed_charge": [{"reaction": "Si_Ga(+1) + H_i(+1) → Si_Ga–H_i(+2)", "binding_eV": {"HSE06": -0.14, "PBE0": -0.14, "r2SCAN": -0.17, "r2SCAN_in_the_large_cell": -0.19}}], "by_fermi_level_in_HSE06": [{"fermi_level": "the valence band's top", "reaction": "Si_Ga(+1) + H_i(+1) → Si_Ga–H_i(+2)", "binding_eV": {"HSE06": -0.14}}, {"fermi_level": "mid-gap", "reaction": "Si_Ga(+1) + H_i(+1) → Si_Ga–H_i(+2)", "binding_eV": {"HSE06": -0.14}}, {"fermi_level": "the conduction band's bottom", "reaction": "Si_Ga(+1) + H_i(+1) → Si_Ga–H_i(+2)", "binding_eV": {"HSE06": -0.14}}], "between_neutral_defects_in_HSE06": {"binding_eV": {"HSE06": -0.14}, "with_their_carriers_in_the_crystal": ["Si_Ga–H_i(+2)", "Si_Ga(+1)", "H_i(+1)"]}}, "stable_charges_in_HSE06": [2], "charge_transition_levels": [], "parts_alone": {"Si_Ga": {"stable_charges_in_HSE06": [1], "charge_transition_levels": []}, "H_i": {"stable_charges_in_HSE06": [1], "charge_transition_levels": []}}, "states": [{"method": "HSE06", "charge": 2, "stable_for_fermi_levels_eV": [0.0, 2.98], "net_spin_μB": 0, "structure": "One Si lies 0.48 Å from a 5-fold site of Ga, with 4 O at 1.62 to 1.66 Å and 1 H at 2.09 Å. One H lies between the sites, with 1 O at 0.97 Å. Those two atoms are 2.09 Å apart.", "energy_eV": {"HSE06": 3124.391}, "of_which_Kumagai_Oba_correction_eV": 0.513, "nearest_atoms": ["Si -0.08 0.23 1.02", "H 0.08 -0.23 -1.02", "O 0.02 0.12 -1.92", "O -0.11 0.18 2.64", "O 1.27 0.98 0.50", "O -1.43 1.02 0.47", "O -0.04 -1.32 0.43", "Zn -0.13 -1.95 -2.31", "Ga 1.61 1.15 -2.19", "Zn -1.79 1.10 -2.15", "O 1.51 -2.60 -1.55"], "next_state_found": {"method": "HSE06", "higher_by_eV": {"HSE06": 0.08}, "net_spin_μB": 0, "structure": "One H lies between the sites, with 1 O at 0.97 Å. One Si lies 0.32 Å from a 5-fold site of Ga, with 4 O at 1.64 to 1.66 Å. Those two atoms are 3.83 Å apart."}}, {"method": "HSE06", "charge": 0, "stable_for_fermi_levels_eV": null, "net_spin_μB": 0, "structure": "One Si lies on a 5-fold site of Ga, with 5 O at 1.66 to 1.92 Å. One H lies between the sites, with 1 Ga at 1.78 Å and 2 Zn at 1.78 to 1.79 Å. Those two atoms are 3.47 Å apart.", "energy_eV": {"HSE06": 3131.224}, "of_which_Kumagai_Oba_correction_eV": 0}], "search": {"charges_tried": [0, 1, 2], "r2SCAN_relaxations_in_the_small_cell": 199, "r2SCAN_relaxations_in_the_main_cell": 19, "HSE06_relaxations": 5}, "host_crystal": {"lattice": "relaxed in r²SCAN", "primitive_cell_Å": ["6.6339 0.0247 0.0277", "-1.6478 2.8541 0.0000", "1.6985 0.9806 8.6079"], "atoms_Å": ["Ga 1.6543 2.8578 0.0470", "In 1.6927 2.8800 5.5759", "Ga 0.0327 1.9216 2.4968", "O 1.6350 2.8467 2.2002", "O 0.0520 1.9327 0.3436", "O 6.6606 1.9428 4.4664", "O 5.0066 0.9878 6.7130", "Zn 1.6929 0.9774 8.5639", "In 5.0097 2.8923 5.5897", "Zn 3.3403 1.9285 2.5878", "O 5.0529 2.9173 2.3209", "O 3.2680 1.8868 0.2505", "O 3.3670 1.9440 4.5695", "O 1.6662 0.9620 6.5822"], "static_permittivity_in_r2SCAN_xx_yy_zz": [9.2, 9.1, 17.2], "supercells": {"small": {"atoms": 84, "nearest_image_Å": 9.9}, "main": {"atoms": 168, "nearest_image_Å": 13.2, "matrix": [[-2, -3, 1], [0, 3, -1], [-1, -3, -1]], "k_point": [0.147, 0.187, -0.292]}, "large": {"atoms": 336, "nearest_image_Å": 17.3}}}, "run_times": ["search of many r²SCAN relaxations, four at a time, in the small cell, 7 runs (84 to 85 atoms): 1,056 to 1,991 s each on 16 vCPUs (AMD EPYC).", "r²SCAN relaxation, in the main cell, 20 runs: 70 to 263 s each on 8 vCPUs (AMD EPYC).", "HSE06 band edges, in the primitive cell (14 atoms): 20 s on 32 vCPUs (AMD EPYC).", "r²SCAN band edges, in the primitive cell, 2 runs (14 atoms): 8 to 75 s each on 32 vCPUs (AMD EPYC).", "HSE06 relaxation, in the main cell, 6 runs: 7 to 8 s each on one H100.", "r²SCAN relaxation, in the large cell: 64 s on 32 vCPUs (AMD EPYC).", "r²SCAN relaxation, in the large cell: 8 s on one H100.", "PBE0 relaxation, in the main cell, 2 runs: 7 s each on one H100.", "PBE0 band edges, in the primitive cell (14 atoms): 19 s on 32 vCPUs (AMD EPYC)."]}